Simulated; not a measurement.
{"material": "Zn₀.₆₂₅Mg₀.₃₇₅S₀.₅₆₂₅Se₀.₄₃₇₅/GaAs on GaAs(110)", "family": "junctions between semiconductors of different families", "design": {"substrate": "GaAs", "face": "110", "first": "Zn0.625Mg0.375S0.5625Se0.4375", "second": "GaAs"}, "junction": "Zn₀.₆₂₅Mg₀.₃₇₅S₀.₅₆₂₅Se₀.₄₃₇₅/GaAs on GaAs(110)", "substrate": "GaAs", "face": "110", "method": "VASP. Each layer is strained to the substrate's lattice and relaxed in r²SCAN+rVV10. Its band edges are HSE06's, plus the shift that spin–orbit coupling gives the valence edge in r²SCAN. A superlattice of the two, relaxed in r²SCAN, lines them up. An alloy's conduction edge is the centre of its lowest unfolded valley. Its valence edge comes from the centre of its cell's three top levels, split again by the standard three-band formula, with its parents' calculated splitting under this strain and the cell's own strength of spin–orbit coupling.", "check_against_measurements": {"summary": "Against 14 measured junctions between families, the barrier for holes missed by 0.38 eV on average and by up to 0.75. Ten have germanium or its tin alloy as one side, six of them from one laboratory, and all ten steps came out too large in size. Only two join a III–V to a II–VI, and both came out about 0.2 eV too small. The other two, with silicon and copper chloride, came out 0.6 eV too small, and silicon-rich layers were left out of these rules after that was seen. Ten were measured on (001), where the offset depends on the interface's make-up, and all were calculated on (110). Barriers for electrons missed by 0.34 on average, their changes were no better than predicting none, and the gaps weren't scored.", "properties": {"barrier for holes": {"bar": "missed, with values 0.38 eV off on average against a bar of 0.34, though its error in a change is 0.17 where predicting no change has 0.49", "least_change_taken_as_resolved": "0.65 eV"}}, "failed": {"barrier for electrons": "an error in a change of 0.34 eV, against a bar of 0.17 and 0.33 for predicting no change"}}, "limits": "The atoms are at rest and the interfaces abrupt. Each layer is taken as coherent and uniform, whether or not it could be grown so. This method's gaps are mostly too small, by up to about 0.3 eV in cubic III–V compounds, 0.5 in cubic II–VI ones and 0.9 in ZnO, so it can close a narrow gap that is really open. Real interfaces between families mix and dope each other, which is left out. Against the centre of the top levels in cells of 256 atoms, in r²SCAN without spin–orbit coupling, an alloy's valence edge was mostly within 0.04 eV, but up to 0.12 too low in alloys of very unlike anions, whose highest, partly localised level lay up to 0.18 above it. The small cell also mixes the valleys, so the conduction edge can lie 0.3 eV above the cell's lowest level, and is then uncertain by about 0.1.", "definition": "A barrier is the step in energy that a carrier meets in passing from the first layer into the second, as the mean of the superlattice's two interfaces. For electrons it is the second layer's conduction edge less the first's, and for holes the first layer's valence edge less the second's.", "barriers_eV": {"HSE06": {"electrons": -0.128, "holes": -1.559}, "HSE06 with spin–orbit coupling": {"electrons": -0.128, "holes": -1.612}}, "alignment_as_calculated": "of type I, with both carriers in the second layer, though its smaller barrier is near enough to zero for the method's error to change the type", "first_layer": {"material": "Zn0.625Mg0.375S0.5625Se0.4375", "cell": "one special quasirandom structure of 32 atoms", "unstrained_a_by_Vegards_law_A": 5.597, "mean_strain_in_plane_percent": 0.96, "strain_along_growth_axis_percent": -0.67, "mean_tensile_stress_in_plane_GPa": 1.3, "mean_bond_lengths_A": {"Mg–S": 2.445, "Mg–Se": 2.548, "Zn–S": 2.363, "Zn–Se": 2.454}, "band_gap_eV": {"HSE06": 3.099, "HSE06 with spin–orbit coupling": 3.044}, "HSE06_valleys_above_conduction_edge_eV": {"Γ": [0.0], "X": [1.02, 1.02, 0.98], "Δ": [1.18, 1.18, 1.14], "L": [1.27, 1.28, 1.44, 1.43]}, "splitting_of_top_two_valence_bands_from_its_parents_under_this_strain_eV": 0.07, "small_cells_own_highest_level_above_the_valence_edge_eV": 0.016, "structure_before_relaxing": {"cell_A": [[7.992, 0.0, 0.0], [0.0, 11.302, 0.0], [0.0, 0.0, 7.87]], "symbols": ["Zn", "S", "Mg", "Se", "Zn", "Se", "Mg", "S", "Mg", "S", "Zn", "S", "Mg", "S", "Mg", "S", "Zn", "Se", "Zn", "Se", "Zn", "Se", "Mg", "S", "Zn", "S", "Zn", "Se", "Zn", "Se", "Zn", "S"], "positions_A": [[0.0, 0.0, 0.984], [0.0, 1.413, 2.951], [1.998, 2.826, 2.951], [1.998, 4.238, 0.984], [0.0, 0.0, 4.919], [0.0, 1.413, 6.886], [1.998, 2.826, 6.886], [1.998, 4.238, 4.919], [0.0, 5.651, 0.984], [0.0, 7.064, 2.951], [1.998, 8.476, 2.951], [1.998, 9.889, 0.984], [0.0, 5.651, 4.919], [0.0, 7.064, 6.886], [1.998, 8.476, 6.886], [1.998, 9.889, 4.919], [3.996, 0.0, 0.984], [3.996, 1.413, 2.951], [5.994, 2.826, 2.951], [5.994, 4.238, 0.984], [3.996, 0.0, 4.919], [3.996, 1.413, 6.886], [5.994, 2.826, 6.886], [5.994, 4.238, 4.919], [3.996, 5.651, 0.984], [3.996, 7.064, 2.951], [5.994, 8.476, 2.951], [5.994, 9.889, 0.984], [3.996, 5.651, 4.919], [3.996, 7.064, 6.886], [5.994, 8.476, 6.886], [5.994, 9.889, 4.919]]}, "structure_after_relaxing": {"cell_A": [[7.992, 0.0, 0.0], [0.0, 11.302, 0.0], [0.0, 0.0, 7.862]], "symbols": ["Zn", "S", "Mg", "Se", "Zn", "Se", "Mg", "S", "Mg", "S", "Zn", "S", "Mg", "S", "Mg", "S", "Zn", "Se", "Zn", "Se", "Zn", "Se", "Mg", "S", "Zn", "S", "Zn", "Se", "Zn", "Se", "Zn", "S"], "positions_A": [[0.029, -0.046, 1.075], [-0.064, 1.354, 2.974], [1.94, 2.794, 3.021], [2.035, 4.343, 1.009], [-0.026, -0.112, 4.82], [0.016, 1.28, 6.855], [2.026, 2.854, 6.821], [2.04, 4.34, 4.895], [-0.005, 5.848, 1.009], [0.014, 7.227, 2.999], [2.017, 8.495, 2.968], [1.979, 9.903, 1.077], [-0.01, 5.696, 4.901], [-0.045, 7.169, 6.84], [1.947, 8.572, 6.871], [1.985, 9.914, 4.826], [3.951, -0.115, 1.015], [4.041, 1.339, 2.971], [6.029, 2.772, 3.003], [5.982, 4.269, 1.057], [4.014, -0.179, 4.876], [3.986, 1.246, 6.855], [5.975, 2.818, 6.819], [5.958, 4.262, 4.834], [4.032, 5.756, 1.069], [3.988, 7.124, 2.981], [5.974, 8.431, 3.011], [6.0, 9.835, 0.998], [4.018, 5.633, 4.822], [4.041, 7.065, 6.842], [6.03, 8.496, 6.798], [6.002, 9.847, 4.881]]}}, "second_layer": {"material": "GaAs", "cell": "four atoms", "unstrained_a_by_Vegards_law_A": 5.651, "mean_strain_in_plane_percent": 0.0, "strain_along_growth_axis_percent": -0.0, "mean_tensile_stress_in_plane_GPa": -0.0, "mean_bond_lengths_A": {"Ga–As": 2.447}, "band_gap_eV": {"HSE06": 1.412, "HSE06 with spin–orbit coupling": 1.304}, "HSE06_valleys_above_conduction_edge_eV": {"Γ": [-0.0], "L": [0.35, 0.35, 0.35, 0.35], "Δ": [0.62, 0.62, 0.62], "X": [0.65, 0.65, 0.65]}, "r2SCAN_splitting_of_top_two_valence_bands_eV": 0.0, "structure_before_relaxing": {"cell_A": [[3.996, 0.0, 0.0], [0.0, 5.651, 0.0], [0.0, 0.0, 3.996]], "symbols": ["Ga", "As", "Ga", "As"], "positions_A": [[0.0, 0.0, 0.999], [0.0, 1.413, 2.997], [1.998, 2.826, 2.997], [1.998, 4.238, 0.999]]}, "structure_after_relaxing": {"cell_A": [[3.996, 0.0, 0.0], [0.0, 5.651, 0.0], [0.0, 0.0, 3.996]], "symbols": ["Ga", "As", "Ga", "As"], "positions_A": [[0.0, 0.0, 0.999], [0.0, 1.413, 2.997], [1.998, 2.826, 2.997], [1.998, 4.238, 0.999]]}}, "superlattice_before_relaxing": {"cell_A": [[7.992, 0.0, 0.0], [0.0, 11.302, 0.0], [0.0, 0.0, 31.707]], "symbols": ["Zn", "S", "Mg", "Se", "Zn", "Se", "Mg", "S", "Mg", "S", "Zn", "S", "Mg", "S", "Mg", "S", "Zn", "Se", "Zn", "Se", "Zn", "Se", "Mg", "S", "Zn", "S", "Zn", "Se", "Zn", "Se", "Zn", "S", "Zn", "S", "Mg", "Se", "Zn", "Se", "Mg", "S", "Mg", "S", "Zn", "S", "Mg", "S", "Mg", "S", "Zn", "Se", "Zn", "Se", "Zn", "Se", "Mg", "S", "Zn", "S", "Zn", "Se", "Zn", "Se", "Zn", "S", "Ga", "As", "Ga", "As", "Ga", "As", "Ga", "As", "Ga", "As", "Ga", "As", "Ga", "As", "Ga", "As", "Ga", "As", "Ga", "As", "Ga", "As", "Ga", "As", "Ga", "As", "Ga", "As", "Ga", "As", "Ga", "As", "Ga", "As", "Ga", "As", "Ga", "As", "Ga", "As", "Ga", "As", "Ga", "As", "Ga", "As", "Ga", "As", "Ga", "As", "Ga", "As", "Ga", "As", "Ga", "As", "Ga", "As", "Ga", "As", "Ga", "As", "Ga", "As"], "positions_A": [[0.029, 11.256, 1.075], [7.928, 1.354, 2.974], [1.94, 2.794, 3.021], [2.035, 4.343, 1.009], [7.966, 11.19, 4.82], [0.016, 1.28, 6.855], [2.026, 2.854, 6.821], [2.04, 4.34, 4.895], [7.986, 5.848, 1.009], [0.014, 7.227, 2.999], [2.017, 8.495, 2.968], [1.979, 9.903, 1.077], [7.982, 5.696, 4.901], [7.947, 7.169, 6.84], [1.947, 8.572, 6.871], [1.985, 9.914, 4.826], [3.951, 11.187, 1.015], [4.041, 1.339, 2.971], [6.029, 2.772, 3.003], [5.982, 4.269, 1.057], [4.014, 11.123, 4.876], [3.986, 1.246, 6.855], [5.975, 2.818, 6.819], [5.958, 4.262, 4.834], [4.032, 5.756, 1.069], [3.988, 7.124, 2.981], [5.974, 8.431, 3.011], [6.0, 9.835, 0.998], [4.018, 5.633, 4.822], [4.041, 7.065, 6.842], [6.03, 8.496, 6.798], [6.002, 9.847, 4.881], [0.029, 11.256, 8.937], [7.928, 1.354, 10.836], [1.94, 2.794, 10.883], [2.035, 4.343, 8.871], [7.966, 11.19, 12.682], [0.016, 1.28, 14.717], [2.026, 2.854, 14.683], [2.04, 4.34, 12.757], [7.986, 5.848, 8.871], [0.014, 7.227, 10.861], [2.017, 8.495, 10.83], [1.979, 9.903, 8.939], [7.982, 5.696, 12.763], [7.947, 7.169, 14.702], [1.947, 8.572, 14.733], [1.985, 9.914, 12.688], [3.951, 11.187, 8.877], [4.041, 1.339, 10.833], [6.029, 2.772, 10.865], [5.982, 4.269, 8.919], [4.014, 11.123, 12.738], [3.986, 1.246, 14.717], [5.975, 2.818, 14.681], [5.958, 4.262, 12.696], [4.032, 5.756, 8.931], [3.988, 7.124, 10.843], [5.974, 8.431, 10.873], [6.0, 9.835, 8.86], [4.018, 5.633, 12.684], [4.041, 7.065, 14.704], [6.03, 8.496, 14.66], [6.002, 9.847, 12.743], [0.0, 0.0, 16.723], [0.0, 1.413, 18.721], [1.998, 2.826, 18.721], [1.998, 4.238, 16.723], [0.0, 0.0, 20.719], [0.0, 1.413, 22.717], [1.998, 2.826, 22.717], [1.998, 4.238, 20.719], [0.0, 0.0, 24.715], [0.0, 1.413, 26.713], [1.998, 2.826, 26.713], [1.998, 4.238, 24.715], [0.0, 0.0, 28.711], [0.0, 1.413, 30.708], [1.998, 2.826, 30.708], [1.998, 4.238, 28.711], [0.0, 5.651, 16.723], [0.0, 7.064, 18.721], [1.998, 8.476, 18.721], [1.998, 9.889, 16.723], [0.0, 5.651, 20.719], [0.0, 7.064, 22.717], [1.998, 8.476, 22.717], [1.998, 9.889, 20.719], [0.0, 5.651, 24.715], [0.0, 7.064, 26.713], [1.998, 8.476, 26.713], [1.998, 9.889, 24.715], [0.0, 5.651, 28.711], [0.0, 7.064, 30.708], [1.998, 8.476, 30.708], [1.998, 9.889, 28.711], [3.996, 0.0, 16.723], [3.996, 1.413, 18.721], [5.994, 2.826, 18.721], [5.994, 4.238, 16.723], [3.996, 0.0, 20.719], [3.996, 1.413, 22.717], [5.994, 2.826, 22.717], [5.994, 4.238, 20.719], [3.996, 0.0, 24.715], [3.996, 1.413, 26.713], [5.994, 2.826, 26.713], [5.994, 4.238, 24.715], [3.996, 0.0, 28.711], [3.996, 1.413, 30.708], [5.994, 2.826, 30.708], [5.994, 4.238, 28.711], [3.996, 5.651, 16.723], [3.996, 7.064, 18.721], [5.994, 8.476, 18.721], [5.994, 9.889, 16.723], [3.996, 5.651, 20.719], [3.996, 7.064, 22.717], [5.994, 8.476, 22.717], [5.994, 9.889, 20.719], [3.996, 5.651, 24.715], [3.996, 7.064, 26.713], [5.994, 8.476, 26.713], [5.994, 9.889, 24.715], [3.996, 5.651, 28.711], [3.996, 7.064, 30.708], [5.994, 8.476, 30.708], [5.994, 9.889, 28.711]]}, "superlattice_after_relaxing": {"cell_A": [[7.992, 0.0, 0.0], [0.0, 11.302, 0.0], [0.0, 0.0, 31.707]], "symbols": ["Zn", "S", "Mg", "Se", "Zn", "Se", "Mg", "S", "Mg", "S", "Zn", "S", "Mg", "S", "Mg", "S", "Zn", "Se", "Zn", "Se", "Zn", "Se", "Mg", "S", "Zn", "S", "Zn", "Se", "Zn", "Se", "Zn", "S", "Zn", "S", "Mg", "Se", "Zn", "Se", "Mg", "S", "Mg", "S", "Zn", "S", "Mg", "S", "Mg", "S", "Zn", "Se", "Zn", "Se", "Zn", "Se", "Mg", "S", "Zn", "S", "Zn", "Se", "Zn", "Se", "Zn", "S", "Ga", "As", "Ga", "As", "Ga", "As", "Ga", "As", "Ga", "As", "Ga", "As", "Ga", "As", "Ga", "As", "Ga", "As", "Ga", "As", "Ga", "As", "Ga", "As", "Ga", "As", "Ga", "As", "Ga", "As", "Ga", "As", "Ga", "As", "Ga", "As", "Ga", "As", "Ga", "As", "Ga", "As", "Ga", "As", "Ga", "As", "Ga", "As", "Ga", "As", "Ga", "As", "Ga", "As", "Ga", "As", "Ga", "As", "Ga", "As", "Ga", "As", "Ga", "As"], "positions_A": [[0.051, 11.271, 1.002], [7.936, 1.254, 2.998], [1.948, 2.666, 3.018], [2.058, 4.206, 0.989], [7.969, 11.084, 4.825], [0.014, 1.194, 6.844], [2.023, 2.762, 6.788], [2.032, 4.25, 4.862], [7.986, 5.689, 1.059], [0.014, 7.137, 2.998], [2.022, 8.41, 2.913], [1.987, 9.835, 1.004], [7.977, 5.614, 4.897], [7.954, 7.067, 6.848], [1.953, 8.469, 6.843], [1.986, 9.806, 4.797], [3.927, 11.216, 0.911], [4.038, 1.225, 2.987], [6.026, 2.647, 3.002], [5.946, 4.156, 1.055], [4.017, 11.013, 4.885], [3.982, 1.156, 6.852], [5.97, 2.722, 6.779], [5.962, 4.175, 4.807], [4.016, 5.724, 1.01], [3.99, 7.034, 2.978], [5.974, 8.351, 2.988], [5.994, 9.838, 1.013], [4.015, 5.543, 4.811], [4.043, 6.965, 6.837], [6.036, 8.395, 6.8], [6.006, 9.742, 4.881], [0.033, 11.17, 8.919], [7.934, 1.253, 10.824], [1.94, 2.691, 10.853], [2.02, 4.239, 8.846], [7.965, 11.073, 12.658], [0.003, 1.239, 14.647], [2.013, 2.81, 14.659], [2.032, 4.258, 12.711], [7.964, 5.743, 8.875], [0.018, 7.128, 10.866], [2.019, 8.405, 10.787], [1.981, 9.81, 8.901], [7.968, 5.602, 12.768], [7.922, 7.002, 14.787], [1.934, 8.408, 14.665], [1.984, 9.801, 12.658], [3.954, 11.097, 8.876], [4.038, 1.231, 10.849], [6.03, 2.663, 10.828], [5.972, 4.158, 8.883], [4.023, 11.0, 12.756], [3.995, 1.218, 14.69], [5.98, 2.801, 14.633], [5.96, 4.18, 12.627], [4.023, 5.646, 8.917], [3.99, 7.033, 10.819], [5.981, 8.341, 10.866], [6.005, 9.746, 8.855], [4.019, 5.533, 12.65], [4.064, 6.972, 14.67], [6.051, 8.465, 14.766], [6.013, 9.726, 12.755], [0.005, -0.003, 16.824], [-0.002, 1.532, 18.723], [1.994, 2.957, 18.718], [1.987, 4.337, 16.713], [0.001, 0.109, 20.726], [0.001, 1.512, 22.734], [1.998, 2.924, 22.736], [1.999, 4.332, 20.74], [-0.0, 0.097, 24.734], [-0.0, 1.518, 26.729], [1.996, 2.932, 26.716], [1.997, 4.346, 24.724], [0.003, 0.113, 28.733], [0.014, 1.445, 30.779], [2.005, 2.841, 30.63], [1.996, 4.344, 28.716], [-0.014, 5.719, 16.807], [0.002, 7.183, 18.75], [1.997, 8.596, 18.758], [1.997, 9.927, 16.734], [0.002, 5.744, 20.729], [0.001, 7.17, 22.717], [2.0, 8.582, 22.746], [2.0, 10.001, 20.754], [0.0, 5.757, 24.711], [-0.001, 7.156, 26.711], [1.998, 8.567, 26.746], [1.999, 9.987, 24.749], [0.003, 5.77, 28.722], [0.006, 7.169, 30.704], [1.997, 8.551, 30.684], [2.006, 10.01, 28.73], [3.996, -0.016, 16.84], [3.999, 1.537, 18.722], [5.998, 2.956, 18.731], [6.001, 4.312, 16.714], [3.995, 0.115, 20.723], [3.996, 1.514, 22.728], [5.994, 2.924, 22.746], [5.994, 4.335, 20.749], [3.997, 0.097, 24.72], [3.998, 1.528, 26.702], [5.997, 2.937, 26.739], [5.996, 4.345, 24.738], [3.996, 0.123, 28.692], [3.984, 1.433, 30.734], [5.989, 2.814, 30.673], [5.997, 4.338, 28.756], [4.004, 5.683, 16.817], [3.994, 7.181, 18.742], [5.995, 8.582, 18.747], [6.0, 9.912, 16.711], [3.995, 5.747, 20.731], [3.996, 7.166, 22.73], [5.993, 8.581, 22.726], [5.992, 10.003, 20.734], [3.997, 5.754, 24.73], [3.998, 7.155, 26.738], [5.995, 8.571, 26.725], [5.994, 9.986, 24.729], [3.994, 5.758, 28.752], [3.994, 7.145, 30.763], [5.997, 8.517, 30.622], [5.989, 10.013, 28.704]]}, "run_times": ["r²SCAN+rVV10 relaxation of a strained layer in VASP, 2 runs (4 to 32 atoms): 31 to 2,213 s each on 16 vCPUs (AMD EPYC).", "r²SCAN and HSE06 levels of a strained layer in VASP, 2 runs (4 to 32 atoms): 118 to 1,957 s each on 16 vCPUs (AMD EPYC).", "r²SCAN levels of a strained layer, without and with spin–orbit coupling, in VASP, 2 runs (4 to 32 atoms): 30 to 723 s each on 16 vCPUs (AMD EPYC, Intel Xeon).", "r²SCAN relaxation of the superlattice in VASP (128 atoms): 3,835 s on 60 vCPUs (AMD EPYC)."]}